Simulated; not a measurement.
{"formula": "RbK2UCl6", "space_group": "R3", "property": "refractive index and optical absorption", "method": {"name": "r²SCAN+U by independent particles, moved to HSE06's gap, without excitons, local fields, phonons or spin–orbit coupling", "program": "dft", "known_error": "We have no test on magnets, and in our tests on 54 other crystals with direct gaps over 1.2 eV, it missed the refractive index measured below the gap by 3% on average."}, "notes": ["In a magnet one shift for all transitions is crude, and those within an ion's own shell, which colour many such crystals, are missing. With uranium, spin–orbit coupling could lower the edge by anything from almost nothing to about 1.2 eV, and no value from this spectrum is corrected for that. If p, d or f levels of uranium form a band edge, spin–orbit coupling mixes them, which can brighten a weak or forbidden transition, though not one that parity forbids. r²SCAN+U misplaces the f levels of uranium, so the transitions from or to them are unreliable.", "Spin–orbit coupling, which is left out, splits a partly filled f shell, and may change the gap and this spectrum markedly.", "The onsets share the error of HSE06's gap. We have no test on such magnets, and in our tests on four magnetic dioxides of actinides HSE06 missed the measured gap by 0.3 eV on average.", "The remaining notes are on the crystal's structure and ground state.", "The ground state's moments on uranium are the spins alone, without the orbital moments that spin–orbit coupling brings. The real moments on uranium, and their order, may be quite different, or they may vanish.", "In our tests on UO₂, CeO₂ and CeF₃, the gap in r²SCAN+U was about 1 to 3 eV too narrow (against the measured gaps in Chen and Kaltsoyannis, J. Phys. Chem. C 126, 11426, 2022; Lukens et al., Chemical Science, 2023; and Itoh et al., Journal of Luminescence, 2009).", "With spin–orbit coupling a gap in r²SCAN+U is usually too narrow, so it needn't be nearer the real one than the gap without.", "r²SCAN+U can choose the wrong magnetic order, or give one to a crystal that really has none."], "caution": "The crystal's structure or ground state is in some doubt; see the notes after the results.", "values": {"refractive_index_at_long_wavelengths": 1.6, "electronic_permittivity": 2.56, "refractive_index_at_589_nm": 1.63, "birefringence_at_long_wavelengths": 0.004, "birefringence_at_589_nm": 0.004, "abbe_number": 21, "onset_of_direct_absorption_at_1_per_μm_eV": 3.19, "onset_above_band_gap_eV": 0.13, "onset_of_direct_absorption_at_10_per_μm_eV": 3.49, "direct_absorption_at_589_nm_per_μm": 0, "efficiency_of_an_ideal_solar_cell_0.5_μm_thick_by_direct_absorption_percent": 1.7}, "structure": {"cell": {"a": 7.814, "c": 20.325}, "sites": [["Rb", "3a", 0, 0, 0], ["K", "3a", 0, 0, 0.2067], ["K", "3a", 0, 0, 0.7178], ["U", "3a", 0, 0, 0.5111], ["Cl", "9b", 0.0463, 0.3423, 0.1084], ["Cl", "9b", 0.0626, 0.672, 0.2654]], "relaxed_in": "r²SCAN+U (U = 1 eV on uranium)", "starting_structure": "a calculated one from the Alexandria database"}, "ground_state": {"method": "r²SCAN+U", "program": "dft", "energy_above_hull_meV_per_atom": 38, "magnetic_order": "ferromagnetic", "kind_of_order_is_decided_in_this_method": false}, "notes_on_the_results": {"notes": ["Every transition is moved up by 0.52 eV, which makes the least direct gap 3.07 eV, as in HSE06. That is also its band gap.", "The transition across r²SCAN+U's least direct gap, at Γ, is forbidden or nearly so: its Kane energy 2|p|²/m is under 0.01 eV. No transition at that point up to 3.0 eV higher has a mean Kane energy of 1 eV.", "The polarisations' onsets lie close together: their spread, from where one reaches 1 per μm to where all do, is 0.04 eV.", "Up to 10 eV, the mean ε₂, smoothed by 0.1 eV, has peaks of 1.3 at 3.6 eV, 2.8 at 7.4 eV, 2.8 at 7.9 eV and 3.1 at 9.6 eV.", "Sunlight (AM1.5G) offers 1.5 mA/cm² above the band gap of 3.07 eV, of which a film 500 nm thick on a mirror, with no reflection at its front, absorbs 0.7. With only the radiative loss of a perfect absorber with that gap, a film's efficiency would be 1.7%.", "The remaining notes are on the crystal's structure and ground state.", "The magnetic order is undecided, since the lowest states are too close to rank with confidence. The spins lie 7.8 Å or more apart and hardly couple, so they would be paramagnetic at all but the lowest temperatures."]}, "run_times": {"this_property": ["HSE06 single point with band energies, 2 runs (10 atoms, 25 k-points, bands at 4 k-points, spin-polarised): 2.5 to 7.6 min each on 16 vCPUs.", "PBEsol+U single point, 5 runs (10 atoms, 2×2×2 k-mesh, spin-polarised): 9 s to 2.5 min each on 4 vCPUs (Intel Xeon), summing to 6.2 min.", "PBEsol+U search for the lowest filling of the orbitals (10 atoms, 2×2×2 k-mesh, spin-polarised, light settings): 3.9 min on 4 vCPUs (Intel Xeon).", "r²SCAN+U single point with independent-particle optics, 2 runs (10 atoms, 128 k-points, spin-polarised): 43 s (1 k-point for the optics, 37 empty bands) and 9.2 min (74 empty bands, k·p interpolation between the k-points) on 16 vCPUs (Intel Xeon).", "Together these used 6.0 vCPU-hours."]}}